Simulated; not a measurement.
{"formula": "C13H18BF4NO2", "space_group": "P2_1", "property": "effective masses", "method": {"name": "r²SCAN+rVV10 without spin–orbit coupling or phonons, as the bare bands' conductivity masses, averaged over each edge's carriers at 300 K", "program": "The DFT code and BoltzTraP2 26.3.1"}, "notes": ["A carrier's mass is the harmonic mean over directions.", "The distance to the next band is the least at one k-point, among the states within 0.1 eV of the edge.", "A density-of-states mass gives the effective density of states at 300 K, and can lie under the conductivity mass where a band isn't parabolic.", "Values are capped at 50 mₑ. A heavier mass is only rough, and the interpolation's noise can make it far too light.", "Coordinates of k are in the reciprocal axes of the conventional cell.", "The remaining notes are on the crystal's structure and ground state.", "In a crystal of molecules, the gap in r²SCAN+rVV10 was typically 35 to 45% narrower than by G₀W₀ in our tests."], "values": {"electron_mass_mₑ": 3.2, "electron_masses_by_direction_mₑ": {"along a": 1.2, "along b": 15, "along c": "over 50"}, "electron_density_of_states_mass_mₑ": 4.4, "effective_density_of_conduction_states_at_300_K_per_cm3": 2.3e+20, "conduction_bottom_at": "Γ", "distance_to_the_next_conduction_band_eV": 0.0, "hole_mass_mₑ": 10, "hole_masses_by_direction_mₑ": {"along b": 5.5, "along a": 9.3, "along c": "over 50"}, "hole_density_of_states_mass_mₑ": 7.9, "effective_density_of_valence_states_at_300_K_per_cm3": 5.6e+20, "valence_top_at": "zone-boundary point k = (0.5, 0, −0.5)", "distance_to_the_next_valence_band_eV": 0.0}, "structure": {"cell": {"a": 5.472, "b": 7.37, "c": 17.045, "beta": 90.89}, "sites": [["C", "2a", 0.0242, 0, 0.2865], ["C", "2a", 0.0001, 0.7884, 0.9445], ["C", "2a", 0.0097, 0.2841, 0.3479], ["C", "2a", -0.0013, 0.7352, 0.8663], ["C", "2a", 0.0697, 0.088, 0.3667], ["C", "2a", 0.1959, 0.743, 0.9937], ["C", "2a", 0.1933, 0.6369, 0.8355], ["C", "2a", 0.2049, 0.5959, 0.7491], ["C", "2a", 0.2322, 0.7714, 0.6969], ["C", "2a", 0.291, 0.945, 0.7393], ["C", "2a", 0.3882, 0.6413, 0.9643], ["C", "2a", 0.386, 0.5889, 0.8859], ["C", "2a", 0.417, 0.6091, 0.1881], ["H", "2a", 0.0026, 0.354, 0.7103], ["H", "2a", 0.0416, 1.0364, 0.599], ["H", "2a", 0.0588, 0.5351, 0.5903], ["H", "2a", 0.1511, 0.3663, 0.0328], ["H", "2a", 0.137, 0.8645, 0.5445], ["H", "2a", 0.155, 0.2725, 0.1713], ["H", "2a", 0.1491, 0.3431, 0.3105], ["H", "2a", 0.1602, 0.4058, 0.4473], ["H", "2a", 0.182, 0.0251, 0.2494], ["H", "2a", 0.1964, 0.7864, 0.0545], ["H", "2a", 0.2547, 0.0675, 0.3893], ["H", "2a", 0.2325, 0.5857, 0.1659], ["H", "2a", 0.3791, 0.7462, 0.6555], ["H", "2a", 0.3645, 0.511, 0.7391], ["H", "2a", 0.4206, 0.7216, 0.2295], ["H", "2a", 0.456, 0.1346, 0.8593], ["H", "2a", 0.461, 0.0128, 0.137], ["H", "2a", 0.4587, 0.1028, 0.9981], ["B", "2a", 0.4986, 0.1994, 0.5722], ["O", "2a", 0.1515, 0.0725, 0.7433], ["O", "2a", 0.4854, 0.4443, 0.2285], ["N", "2a", 0.0038, 0.9061, 0.5825], ["F", "2a", 0.2804, 0.2294, 0.5296], ["F", "2a", 0.2985, 0.7319, 0.476], ["F", "2a", 0.4921, 0.5154, 0.4056], ["F", "2a", 0.4931, 0.81, 0.3624]], "relaxed_in": "r²SCAN+rVV10", "starting_structure": "a measured one from the Crystallography Open Database"}, "ground_state": {"method": "r²SCAN+rVV10", "program": "dft", "energy_above_hull_meV_per_atom": 127, "magnetic_order": "none"}, "notes_on_the_results": {"notes": ["Electrons, whose edge lies at Γ: 1.17 mₑ along a, 15.0 along b and 14000 along c, with a harmonic mean of 3.24. Their density-of-states mass, with all bands and valleys, is 4.40 mₑ. At the edge's own wavevector, the next band lies 0.14 eV higher. Among the states within 0.1 eV of the edge, that vertical distance falls to zero.", "Holes, whose edge lies at the zone-boundary point k = (0.5, 0, −0.5): 5.54 mₑ along b, 9.28 along a and 3700 along c, with a harmonic mean of 10.4. Their density-of-states mass, with all bands and valleys, is 7.94 mₑ. At the edge's own wavevector, the next band lies 0.03 eV lower. Among the states within 0.1 eV of the edge, that vertical distance falls to zero.", "The remaining notes are on the crystal's structure and ground state.", "Its volume ends 5% smaller than in the measured structure from which it began. The calculation leaves out thermal and zero-point expansion."], "on_the_method": {"known_error": "We have no test on crystals of molecules or on bands as narrow as its electrons' and holes', whose masses depend strongly on the functional, and whose real carriers often hop as small polarons."}}, "run_times": {"this_property": ["r²SCAN+rVV10 single point with band energies, 5 runs (78 atoms, 12 k-points): from 25 s (bands at 28 k-points) to 4.8 min (bands at 320 k-points) on 16 vCPUs, summing to 10 min.", "BoltzTraP2, band interpolation and Boltzmann transport (78 atoms, 8 bands, 446 irreducible k-points): 5 s on 4 vCPUs (AMD EPYC).", "Together these used 2.8 vCPU-hours."]}}